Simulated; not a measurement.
{"material": "VPd₂ on InP(110)", "family": "metallic compounds on III–V and II–VI semiconductors", "design": {"semiconductor": "InP", "face": "(110)", "contact": "VPd2"}, "name": "VPd₂ on InP(110)", "semiconductor": "InP", "semiconductor_face": "(110)", "contact": "VPd2", "contact_structure": "relaxed from COD 1523676", "contact_space_group": "Immm", "spin": "none, so any magnetic order is left out", "terminating_element": null, "segregated_element": null, "method": "Periodic cells of alternating semiconductor and contact, each with two interfaces and its own orientation of the contact, which takes the strain. The learned potential PET-MAD chose each cell's endings and arrangement. Our DFT code then relaxed all but the semiconductor's middle in r²SCAN (PAW, 480 eV). A barrier joins r²SCAN's Fermi level to the bulk's HSE06 band edges through the electrostatic potential in that middle, with spin–orbit coupling in the valence edge. It and the interface energy are means of the cell's two interfaces. The interface energy is against the bulk semiconductor and the strained contact, whose strain energy is the learned potential's, at the chemical potentials given, which are in the middle of any range that is left free, and against the pure element for any added atoms. That with no reservoir has each cell at the potentials that favour it least, of those that the two crystals allow. A relaxation has settled once its forces are under 0.12 eV/Å and the next step promises under 0.03 eV, or once they are under 0.35 eV/Å and two steps have gained under 0.03 eV.", "check_against_measurements": {"summary": "This method failed its comparison with measurements on such contacts. Against 47 published barriers of cleanly laid contacts on III–V crystals, nearly all pure metals and two on an antimony-covered face, it was 0.30 eV off (root mean square), and 0.19 eV too low on average. The difference between two contacts on one crystal was 0.22 eV off, which is worse than the 0.17 eV of predicting none, though the difference between two semiconductors under one metal did beat that. These compounds, the ordered alloys and interface energies are unchecked. So these values are this method's, and aren't known to be a real contact's.", "properties": {}}, "notes": ["every interface is clean and at 0 K; the search lets the outer 3 to 4 Å of each crystal mix, which for a reactive metal can take up most or all of the contact, as that may be only 11 Å thick", "the search is short and can miss the lowest arrangement, and the barriers have no image lowering or band bending", "the k-mesh is shifted to leave out the zone's centre, so states at a band's very edge aren't sampled; a negative barrier means that the Fermi level lies in the band, and its size is rough", "VASP supplied the band edges' small steps from the k-mesh to the true extrema, and the spin–orbit shift"], "caution": "Some of these results are doubtful; see the notes after them.", "electron_barrier_eV": 0.3, "hole_barrier_eV": 1.03, "hse06_band_gap_eV": 1.34, "interface_energy_J_per_m2": 0.09, "interface_energy_with_no_reservoir_J_per_m2": 0.38, "values_are": "means over the cells", "cells_without_a_result": 0, "barrier_standard_error_eV": 0.07, "barrier_standard_error_is": "from the 0.14 eV by which such a contact's cells usually scatter", "chemical_potentials_against_the_elements_eV": {"In": -0.38, "P": -0.38, "V": -0.42, "Pd": -0.21}, "cells": [{"contact_face": "(001)", "contact_strains_percent": [4.4, 2.4], "area_angstrom2": 98.6, "formula": "In51P50Pd74V27", "electron_barrier_eV": 0.36, "hole_barrier_eV": 0.98, "interface_energy_J_per_m2": -0.08, "rough_electron_barriers_at_the_semiconductors_upper_and_lower_faces_from_the_field_in_its_middle_eV": [0.48, 0.23], "k_mesh": [4, 2, 1], "largest_force_eV_per_angstrom": 0.038, "relaxation_settled": true, "thickest_mixed_layer_angstrom": 4.2, "contact_atoms": 101, "contact_atoms_over_3.6_angstrom_from_the_semiconductors": 43, "structure_from_the_learned_potential": {"lattice_angstrom": [[8.349, 0.0, 0.0], [0.0, 11.807, 0.0], [-1.849, 2.889, 40.373]], "species": ["V", "V", "V", "V", "V", "V", "V", "V", "V", "Pd", "Pd", "Pd", "Pd", "Pd", "Pd", "Pd", "Pd", "Pd", "P", "P", "P", "In", "In", "In", "Pd", "Pd", "In", "Pd", "Pd", "Pd", "Pd", "Pd", "Pd", "Pd", "P", "In", "P", "Pd", "P", "P", "In", "In", "In", "In", "P", "In", "In", "In", "P", "P", "P", "P", "P", "P", "In", "P", "In", "In", "In", "In", "In", "In", "In", "P", "P", "P", "P", "In", "In", "In", "In", "P", "P", "P", "P", "In", "In", "In", "In", "P", "P", "P", "P", "In", "In", "In", "In", "P", "P", "P", "P", "In", "In", "In", "In", "P", "P", "P", "P", "In", "In", "In", "In", "P", "P", "P", "P", "P", "P", "In", "In", "In", "In", "P", "P", "P", "P", "In", "In", "In", "In", "P", "P", "Pd", "Pd", "Pd", "In", "Pd", "Pd", "Pd", "Pd", "In", "Pd", "Pd", "In", "Pd", "Pd", "P", "P", "Pd", "Pd", "Pd", "Pd", "Pd", "Pd", "Pd", "Pd", "P", "V", "V", "V", "V", "V", "V", "V", "V", "V", "Pd", "Pd", "Pd", "Pd", "Pd", "Pd", "Pd", "Pd", "Pd", "Pd", "Pd", "Pd", "Pd", "Pd", "Pd", "Pd", "Pd", "Pd", "V", "V", "V", "V", "V", "V", "V", "V", "V", "Pd", "Pd", "Pd", "Pd", "Pd", "Pd", "Pd", "Pd", "Pd", "Pd", "Pd", "Pd", "Pd", "Pd", "Pd", "Pd", "Pd", "Pd"], "cartesian_positions_angstrom": [[8.304, 4.905, -17.447], [2.855, 0.907, -17.452], [2.478, 8.968, -17.428], [8.015, 0.985, -17.388], [5.156, 4.943, -17.323], [5.688, 8.806, -17.348], [8.274, 8.97, -17.406], [2.581, 4.973, -17.235], [5.408, 0.972, -17.239], [6.83, 10.787, -15.992], [6.945, 3.159, -15.922], [1.303, 11.081, -15.961], [4.112, 10.504, -15.955], [4.021, 7.511, -15.865], [1.096, 7.171, -15.877], [4.142, 2.983, -15.781], [1.351, 2.224, -15.726], [6.696, 6.145, -15.71], [7.184, 8.447, -15.359], [3.609, 5.276, -15.196], [3.429, 0.829, -15.204], [0.61, 4.672, -14.747], [7.563, 0.885, -14.459], [2.507, 9.148, -14.309], [5.45, 9.128, -13.769], [8.281, 9.936, -13.667], [5.935, 3.815, -13.502], [4.926, 6.241, -13.437], [2.936, 3.89, -13.299], [1.913, 0.252, -13.335], [1.958, 6.489, -13.241], [7.594, 7.187, -13.098], [4.503, 1.503, -13.089], [0.166, 2.744, -12.795], [1.028, 8.424, -12.139], [4.346, 10.935, -12.021], [2.36, 2.077, -11.941], [3.453, 8.329, -11.817], [5.778, 7.838, -11.799], [6.477, 1.672, -11.68], [0.167, 5.187, -11.655], [8.3, 11.585, -11.53], [3.611, 5.645, -11.24], [2.095, 8.912, -9.485], [4.173, 10.441, -9.454], [6.317, 2.906, -9.433], [2.153, 2.767, -9.416], [6.219, 8.884, -9.415], [8.332, 10.353, -9.318], [0.093, 4.349, -9.296], [4.198, 4.328, -9.217], [2.093, 7.423, -7.379], [6.271, 7.384, -7.339], [6.259, 1.488, -7.309], [4.192, 11.81, -7.294], [2.085, 1.421, -7.277], [0.026, 5.929, -7.29], [8.323, 11.822, -7.261], [4.166, 5.941, -7.253], [2.087, 2.952, -5.218], [2.087, 8.855, -5.218], [6.262, 2.952, -5.218], [6.262, 8.855, -5.218], [0.0, 10.331, -5.218], [0.0, 4.428, -5.218], [4.174, 10.331, -5.218], [4.174, 4.428, -5.218], [4.174, 5.904, -3.131], [4.174, 0.0, -3.131], [0.0, 5.904, -3.131], [0.0, 0.0, -3.131], [2.087, 1.476, -3.131], [2.087, 7.38, -3.131], [6.262, 1.476, -3.131], [6.262, 7.38, -3.131], [6.262, 8.855, -1.044], [6.262, 2.952, -1.044], [2.087, 8.855, -1.044], [2.087, 2.952, -1.044], [4.174, 4.428, -1.044], [4.174, 10.331, -1.044], [0.0, 4.428, -1.044], [0.0, 10.331, -1.044], [0.0, 0.0, 1.044], [0.0, 5.904, 1.044], [4.174, 0.0, 1.044], [4.174, 5.904, 1.044], [6.262, 7.38, 1.044], [6.262, 1.476, 1.044], [2.087, 7.38, 1.044], [2.087, 1.476, 1.044], [2.087, 2.952, 3.131], [2.087, 8.855, 3.131], [6.262, 2.952, 3.131], [6.262, 8.855, 3.131], [0.0, 10.331, 3.131], [0.0, 4.428, 3.131], [4.174, 10.331, 3.131], [4.174, 4.428, 3.131], [4.174, 5.904, 5.218], [4.174, 0.0, 5.218], [0.0, 5.904, 5.218], [0.0, 0.0, 5.218], [2.087, 1.476, 5.218], [2.087, 7.38, 5.218], [6.262, 1.476, 5.218], [6.262, 7.38, 5.218], [8.315, 10.245, 7.198], [4.167, 10.326, 7.246], [6.265, 2.917, 7.304], [2.089, 2.932, 7.321], [6.201, 8.792, 7.343], [2.096, 8.827, 7.33], [8.348, 4.414, 7.323], [4.199, 4.447, 7.35], [6.204, 1.434, 9.364], [2.069, 1.346, 9.348], [8.06, 11.448, 9.396], [4.168, 11.62, 9.448], [4.451, 5.571, 9.654], [0.06, 5.357, 9.685], [2.172, 8.04, 9.81], [5.788, 8.094, 9.871], [8.152, 8.278, 9.806], [3.924, 9.205, 10.782], [2.244, 6.015, 11.025], [2.68, 3.151, 11.064], [1.325, 10.21, 11.198], [6.525, 10.076, 11.236], [6.477, 6.277, 11.242], [0.629, 1.297, 11.304], [6.422, 2.975, 11.429], [0.378, 4.086, 12.166], [3.868, 11.596, 12.2], [0.465, 7.768, 12.31], [4.458, 4.497, 12.403], [4.109, 7.325, 12.671], [6.194, 11.76, 12.843], [1.679, 11.732, 12.966], [7.872, 9.888, 13.731], [4.916, 1.973, 13.634], [2.15, 2.269, 13.628], [2.324, 9.387, 13.686], [7.713, 1.869, 13.659], [5.083, 9.667, 13.744], [2.066, 5.681, 13.763], [7.595, 5.9, 13.803], [5.249, 5.922, 14.124], [3.456, 11.743, 14.976], [6.255, 3.826, 15.038], [0.638, 3.897, 15.057], [3.715, 3.961, 15.1], [6.388, 7.908, 15.161], [6.275, 11.761, 15.135], [0.757, 7.777, 15.18], [3.697, 7.762, 15.183], [0.906, -0.034, 15.119], [7.76, 9.83, 16.399], [7.749, 5.844, 16.447], [7.734, 1.902, 16.341], [4.939, 9.819, 16.405], [4.961, 5.853, 16.51], [4.927, 1.898, 16.337], [2.182, 9.768, 16.362], [2.175, 5.849, 16.419], [2.182, 1.966, 16.316], [6.351, 7.86, 17.758], [6.341, 3.843, 17.738], [6.345, 11.773, 17.776], [3.562, 7.836, 17.791], [3.563, 3.876, 17.774], [3.545, 11.769, 17.725], [0.779, 7.831, 17.772], [0.776, 3.86, 17.712], [0.798, 11.789, 17.763], [4.938, 5.86, 19.11], [4.925, 1.915, 19.053], [4.966, 9.784, 19.094], [2.166, 5.859, 19.097], [2.206, 1.909, 19.046], [2.137, 9.794, 19.085], [7.753, 5.846, 19.09], [7.718, 1.926, 19.043], [7.758, 9.798, 19.085], [6.36, 7.802, 20.395], [6.332, 3.933, 20.388], [6.333, 11.748, 20.398], [3.548, 7.847, 20.434], [3.547, 3.915, 20.434], [3.588, 11.7, 20.384], [0.778, 7.82, 20.427], [0.786, 3.902, 20.338], [0.764, 11.769, 20.392], [4.933, 5.883, 21.801], [4.948, 1.936, 21.717], [4.973, 9.715, 21.885], [2.151, 5.861, 21.828], [2.212, 1.86, 21.721], [2.165, 9.831, 21.829], [7.738, 5.806, 21.902], [7.743, 1.998, 21.726], [7.739, 9.804, 21.802]]}, "structure_relaxed_in_r2scan": {"lattice_angstrom": [[8.349, 0.0, 0.0], [0.0, 11.807, 0.0], [-1.836, 2.877, 40.381]], "species": ["V", "V", "V", "V", "V", "V", "V", "V", "V", "Pd", "Pd", "Pd", "Pd", "Pd", "Pd", "Pd", "Pd", "Pd", "P", "P", "P", "In", "In", "In", "Pd", "Pd", "In", "Pd", "Pd", "Pd", "Pd", "Pd", "Pd", "Pd", "P", "In", "P", "Pd", "P", "P", "In", "In", "In", "In", "P", "In", "In", "In", "P", "P", "P", "P", "P", "P", "In", "P", "In", "In", "In", "In", "In", "In", "In", "P", "P", "P", "P", "In", "In", "In", "In", "P", "P", "P", "P", "In", "In", "In", "In", "P", "P", "P", "P", "In", "In", "In", "In", "P", "P", "P", "P", "In", "In", "In", "In", "P", "P", "P", "P", "In", "In", "In", "In", "P", "P", "P", "P", "P", "P", "In", "In", "In", "In", "P", "P", "P", "P", "In", "In", "In", "In", "P", "P", "Pd", "Pd", "Pd", "In", "Pd", "Pd", "Pd", "Pd", "In", "Pd", "Pd", "In", "Pd", "Pd", "P", "P", "Pd", "Pd", "Pd", "Pd", "Pd", "Pd", "Pd", "Pd", "P", "V", "V", "V", "V", "V", "V", "V", "V", "V", "Pd", "Pd", "Pd", "Pd", "Pd", "Pd", "Pd", "Pd", "Pd", "Pd", "Pd", "Pd", "Pd", "Pd", "Pd", "Pd", "Pd", "Pd", "V", "V", "V", "V", "V", "V", "V", "V", "V", "Pd", "Pd", "Pd", "Pd", "Pd", "Pd", "Pd", "Pd", "Pd", "Pd", "Pd", "Pd", "Pd", "Pd", "Pd", "Pd", "Pd", "Pd"], "cartesian_positions_angstrom": [[8.316, 4.922, -17.46], [2.852, 0.91, -17.473], [2.455, 8.982, -17.4], [8.002, 1.001, -17.394], [5.157, 4.95, -17.358], [5.66, 8.843, -17.424], [8.252, 8.977, -17.387], [2.564, 4.95, -17.216], [5.443, 0.998, -17.251], [6.824, 10.792, -16.0], [6.966, 3.139, -15.955], [1.308, 11.113, -15.962], [4.105, 10.499, -15.936], [4.044, 7.564, -15.848], [1.064, 7.132, -15.893], [4.142, 3.002, -15.799], [1.373, 2.247, -15.736], [6.7, 6.145, -15.746], [7.128, 8.443, -15.349], [3.652, 5.331, -15.199], [3.411, 0.838, -15.224], [0.588, 4.667, -14.747], [7.606, 0.885, -14.477], [2.471, 9.161, -14.3], [5.426, 9.142, -13.732], [8.254, 9.948, -13.68], [5.981, 3.765, -13.522], [4.954, 6.2, -13.418], [3.026, 3.899, -13.313], [1.899, 0.261, -13.309], [1.967, 6.47, -13.286], [7.567, 7.245, -13.146], [4.495, 1.472, -13.139], [0.224, 2.752, -12.828], [1.002, 8.429, -12.121], [4.227, 10.951, -11.996], [2.375, 2.096, -11.929], [3.426, 8.311, -11.817], [5.744, 7.847, -11.783], [6.495, 1.61, -11.717], [0.109, 5.228, -11.707], [8.307, 11.548, -11.514], [3.584, 5.645, -11.239], [2.126, 8.889, -9.476], [4.202, 10.436, -9.438], [6.32, 2.876, -9.476], [2.136, 2.784, -9.43], [6.238, 8.872, -9.426], [8.363, 10.328, -9.299], [0.069, 4.359, -9.338], [4.202, 4.311, -9.24], [2.099, 7.401, -7.362], [6.274, 7.383, -7.339], [6.257, 1.495, -7.314], [4.186, 11.82, -7.296], [2.081, 1.438, -7.282], [0.02, 5.916, -7.305], [8.323, 11.829, -7.261], [4.179, 5.925, -7.271], [2.087, 2.952, -5.218], [2.087, 8.855, -5.218], [6.262, 2.952, -5.218], [6.262, 8.855, -5.218], [0.0, 10.331, -5.218], [0.0, 4.428, -5.218], [4.174, 10.331, -5.218], [4.174, 4.428, -5.218], [4.174, 5.904, -3.131], [4.174, 0.0, -3.131], [0.0, 5.904, -3.131], [0.0, 0.0, -3.131], [2.087, 1.476, -3.131], [2.087, 7.38, -3.131], [6.262, 1.476, -3.131], [6.262, 7.38, -3.131], [6.262, 8.855, -1.044], [6.262, 2.952, -1.044], [2.087, 8.855, -1.044], [2.087, 2.952, -1.044], [4.174, 4.428, -1.044], [4.174, 10.331, -1.044], [0.0, 4.428, -1.044], [0.0, 10.331, -1.044], [0.0, 0.0, 1.044], [0.0, 5.904, 1.044], [4.174, 0.0, 1.044], [4.174, 5.904, 1.044], [6.262, 7.38, 1.044], [6.262, 1.476, 1.044], [2.087, 7.38, 1.044], [2.087, 1.476, 1.044], [2.087, 2.952, 3.131], [2.087, 8.855, 3.131], [6.262, 2.952, 3.131], [6.262, 8.855, 3.131], [0.0, 10.331, 3.131], [0.0, 4.428, 3.131], [4.174, 10.331, 3.131], [4.174, 4.428, 3.131], [4.174, 5.904, 5.218], [4.174, 0.0, 5.218], [0.0, 5.904, 5.218], [0.0, 0.0, 5.218], [2.087, 1.476, 5.218], [2.087, 7.38, 5.218], [6.262, 1.476, 5.218], [6.262, 7.38, 5.218], [8.323, 10.24, 7.215], [4.185, 10.337, 7.244], [6.24, 2.946, 7.29], [2.079, 2.945, 7.317], [6.195, 8.778, 7.356], [2.128, 8.836, 7.326], [8.333, 4.426, 7.327], [4.173, 4.474, 7.367], [6.223, 1.468, 9.355], [2.088, 1.35, 9.343], [8.111, 11.49, 9.398], [4.202, 11.656, 9.436], [4.383, 5.526, 9.73], [0.004, 5.277, 9.731], [2.19, 8.112, 9.817], [5.812, 8.071, 9.86], [8.168, 8.256, 9.921], [3.976, 9.218, 10.745], [2.146, 6.089, 11.029], [2.664, 3.165, 11.092], [1.38, 10.174, 11.197], [6.554, 10.113, 11.245], [6.422, 6.227, 11.256], [0.691, 1.251, 11.37], [6.369, 2.959, 11.472], [0.377, 4.017, 12.19], [3.886, 11.538, 12.193], [0.399, 7.791, 12.411], [4.4, 4.462, 12.533], [4.067, 7.313, 12.655], [6.188, 11.748, 12.875], [1.716, 11.674, 13.008], [7.924, 9.976, 13.75], [4.93, 1.914, 13.665], [2.169, 2.275, 13.658], [2.369, 9.334, 13.661], [7.698, 1.847, 13.677], [5.132, 9.645, 13.746], [2.022, 5.726, 13.774], [7.575, 5.844, 13.807], [5.265, 5.999, 14.104], [3.436, 11.76, 15.014], [6.241, 3.823, 15.053], [0.676, 3.878, 15.07], [3.682, 3.932, 15.127], [6.461, 7.942, 15.144], [6.307, 11.759, 15.17], [0.745, 7.777, 15.202], [3.612, 7.744, 15.197], [0.912, 0.039, 15.148], [7.758, 9.849, 16.406], [7.753, 5.838, 16.459], [7.711, 1.896, 16.347], [4.928, 9.804, 16.397], [4.968, 5.869, 16.458], [4.919, 1.89, 16.357], [2.168, 9.773, 16.35], [2.155, 5.838, 16.426], [2.189, 1.978, 16.342], [6.358, 7.877, 17.737], [6.329, 3.835, 17.728], [6.33, 11.767, 17.806], [3.552, 7.823, 17.779], [3.574, 3.897, 17.78], [3.529, 11.756, 17.724], [0.774, 7.835, 17.785], [0.762, 3.838, 17.723], [0.79, 11.805, 17.777], [4.93, 5.88, 19.101], [4.913, 1.91, 19.066], [4.985, 9.79, 19.083], [2.157, 5.862, 19.098], [2.241, 1.924, 19.07], [2.101, 9.788, 19.09], [7.763, 5.836, 19.095], [7.686, 1.924, 19.061], [7.773, 9.811, 19.092], [6.366, 7.799, 20.396], [6.326, 3.953, 20.399], [6.342, 11.733, 20.441], [3.546, 7.858, 20.438], [3.539, 3.928, 20.453], [3.58, 11.674, 20.391], [0.773, 7.81, 20.458], [0.779, 3.892, 20.352], [0.77, 11.774, 20.427], [4.924, 5.902, 21.797], [4.954, 1.948, 21.711], [4.976, 9.709, 21.876], [2.14, 5.86, 21.826], [2.221, 1.859, 21.735], [2.162, 9.826, 21.853], [7.737, 5.793, 21.906], [7.742, 1.994, 21.742], [7.749, 9.792, 21.815]]}}, {"contact_face": "(001)", "contact_strains_percent": [4.4, 2.4], "area_angstrom2": 98.6, "formula": "In48P49Pd74V27", "electron_barrier_eV": 0.29, "hole_barrier_eV": 1.05, "interface_energy_J_per_m2": -0.03, "rough_electron_barriers_at_the_semiconductors_upper_and_lower_faces_from_the_field_in_its_middle_eV": [0.36, 0.22], "depth_of_the_deepest_atom_whose_bonding_differs_from_the_bulks_angstrom": 4.4, "k_mesh": [4, 2, 1], "largest_force_eV_per_angstrom": 0.11, "relaxation_settled": true, "thickest_mixed_layer_angstrom": 5.3, "contact_atoms": 101, "contact_atoms_over_3.6_angstrom_from_the_semiconductors": 39, "structure_from_the_learned_potential": {"lattice_angstrom": [[8.349, 0.0, 0.0], [0.0, 11.807, 0.0], [2.718, -2.879, 38.84]], "species": ["V", "V", "V", "V", "V", "V", "V", "V", "V", "Pd", "Pd", "Pd", "Pd", "Pd", "Pd", "Pd", "Pd", "Pd", "P", "P", "P", "In", "Pd", "Pd", "In", "In", "Pd", "Pd", "Pd", "Pd", "Pd", "In", "Pd", "P", "Pd", "P", "P", "In", "P", "In", "In", "Pd", "In", "P", "In", "P", "P", "In", "P", "P", "In", "In", "In", "In", "In", "In", "P", "P", "P", "P", "In", "In", "In", "In", "P", "P", "P", "P", "In", "In", "In", "In", "P", "P", "P", "P", "In", "In", "In", "In", "P", "P", "P", "P", "In", "In", "In", "In", "P", "P", "P", "P", "In", "In", "In", "In", "P", "P", "P", "P", "In", "P", "P", "P", "In", "In", "In", "P", "In", "Pd", "Pd", "P", "P", "In", "P", "In", "P", "Pd", "Pd", "In", "In", "In", "Pd", "Pd", "In", "Pd", "Pd", "Pd", "Pd", "In", "Pd", "P", "P", "Pd", "P", "Pd", "P", "Pd", "Pd", "Pd", "Pd", "Pd", "Pd", "P", "V", "V", "V", "V", "V", "V", "V", "V", "V", "Pd", "Pd", "Pd", "Pd", "Pd", "Pd", "Pd", "Pd", "Pd", "Pd", "Pd", "Pd", "Pd", "Pd", "Pd", "Pd", "Pd", "Pd", "V", "V", "V", "V", "V", "V", "V", "V", "V", "Pd", "Pd", "Pd", "Pd", "Pd", "Pd", "Pd", "Pd", "Pd", "Pd", "Pd", "Pd", "Pd", "Pd", "Pd", "Pd", "Pd", "Pd"], "cartesian_positions_angstrom": [[3.982, 2.594, -15.536], [0.087, 1.076, -15.523], [7.417, 4.002, -15.473], [4.834, -0.11, -15.476], [5.706, 9.098, -15.453], [2.014, 7.749, -15.455], [2.859, 5.159, -15.341], [6.624, 6.585, -15.338], [1.119, 10.517, -15.279], [-0.151, 8.46, -14.006], [0.516, 5.701, -14.084], [6.959, 11.042, -14.011], [6.2, 1.922, -14.038], [5.252, 4.588, -13.953], [3.473, 9.874, -13.955], [4.256, 7.139, -13.915], [2.902, 0.843, -13.848], [0.865, 2.88, -13.789], [3.175, 3.391, -13.557], [0.615, 0.427, -13.36], [5.942, 8.707, -13.201], [2.026, 7.621, -12.559], [6.765, 6.54, -12.412], [1.187, 10.22, -12.353], [7.204, 3.826, -12.296], [4.885, 0.052, -12.206], [2.131, 4.843, -12.06], [4.417, 2.719, -11.687], [6.88, 10.102, -11.45], [7.47, 1.171, -11.567], [4.196, 8.966, -11.303], [4.435, 6.125, -11.225], [2.058, 0.592, -11.03], [0.258, 5.737, -10.904], [0.058, 8.012, -10.77], [0.102, 11.273, -10.069], [3.602, 10.99, -9.877], [2.156, 2.796, -9.57], [4.246, 4.338, -9.408], [6.332, 2.737, -9.513], [6.066, 8.672, -9.394], [5.881, 11.614, -9.407], [2.128, 8.872, -9.459], [8.409, 4.339, -9.222], [4.175, 5.842, -7.315], [6.277, 1.437, -7.305], [2.09, 1.516, -7.298], [0.042, 11.785, -7.38], [2.152, 7.422, -7.33], [6.256, 7.341, -7.262], [4.119, 0.009, -7.288], [8.411, 5.948, -7.262], [2.087, 2.952, -5.218], [2.087, 8.855, -5.218], [6.262, 2.952, -5.218], [6.262, 8.855, -5.218], [0.0, 10.331, -5.218], [0.0, 4.428, -5.218], [4.174, 10.331, -5.218], [4.174, 4.428, -5.218], [4.174, 5.904, -3.131], [4.174, 0.0, -3.131], [0.0, 5.904, -3.131], [0.0, 0.0, -3.131], [2.087, 1.476, -3.131], [2.087, 7.38, -3.131], [6.262, 1.476, -3.131], [6.262, 7.38, -3.131], [6.262, 8.855, -1.044], [6.262, 2.952, -1.044], [2.087, 8.855, -1.044], [2.087, 2.952, -1.044], [4.174, 4.428, -1.044], [4.174, 10.331, -1.044], [0.0, 4.428, -1.044], [0.0, 10.331, -1.044], [0.0, 0.0, 1.044], [0.0, 5.904, 1.044], [4.174, 0.0, 1.044], [4.174, 5.904, 1.044], [6.262, 7.38, 1.044], [6.262, 1.476, 1.044], [2.087, 7.38, 1.044], [2.087, 1.476, 1.044], [2.087, 2.952, 3.131], [2.087, 8.855, 3.131], [6.262, 2.952, 3.131], [6.262, 8.855, 3.131], [0.0, 10.331, 3.131], [0.0, 4.428, 3.131], [4.174, 10.331, 3.131], [4.174, 4.428, 3.131], [4.174, 5.904, 5.218], [4.174, 0.0, 5.218], [0.0, 5.904, 5.218], [0.0, 0.0, 5.218], [2.087, 1.476, 5.218], [2.087, 7.38, 5.218], [6.262, 1.476, 5.218], [6.262, 7.38, 5.218], [6.298, 8.995, 7.118], [8.301, 4.353, 7.184], [4.148, 4.382, 7.302], [4.187, 10.353, 7.311], [2.086, 8.905, 7.318], [6.223, 2.893, 7.319], [2.042, 2.895, 7.354], [0.162, 10.594, 7.503], [8.31, 6.011, 9.058], [0.369, 0.368, 9.316], [7.431, 9.639, 9.419], [2.107, 7.355, 9.403], [6.421, 1.303, 9.435], [4.136, 5.756, 9.481], [6.232, 7.525, 9.458], [4.853, 10.918, 9.758], [1.76, 2.308, 9.881], [5.872, 3.611, 10.098], [1.164, 4.45, 11.036], [1.152, 10.066, 11.119], [4.04, 2.106, 11.205], [7.9, 2.362, 11.485], [7.078, 11.536, 11.532], [0.938, 7.387, 11.538], [6.894, 5.633, 11.67], [6.207, 8.623, 11.638], [1.775, 0.795, 11.893], [3.659, 10.443, 12.014], [3.916, 4.929, 12.102], [3.754, 7.609, 12.157], [5.862, 3.296, 12.961], [1.891, 4.037, 13.222], [6.755, 10.278, 13.405], [5.276, 0.476, 13.626], [0.053, 7.497, 13.709], [2.031, 8.819, 13.865], [2.913, 11.838, 13.823], [0.552, 11.07, 13.97], [3.38, 2.464, 13.958], [6.055, 6.663, 14.007], [2.2, 6.123, 14.055], [7.844, 1.756, 14.141], [4.803, 9.273, 14.165], [7.06, 4.371, 14.572], [0.985, 3.741, 15.363], [7.448, 8.986, 15.339], [4.662, 4.777, 15.398], [5.665, 2.462, 15.527], [0.012, 6.117, 15.592], [6.677, 11.372, 15.584], [1.761, 1.121, 15.597], [3.889, 7.362, 15.588], [2.868, 10.386, 15.626], [5.172, 9.525, 16.798], [1.491, 8.224, 16.606], [6.093, 6.902, 16.756], [4.31, 0.393, 16.661], [0.551, 10.83, 16.763], [3.301, 2.953, 16.711], [7.925, 1.66, 16.826], [2.382, 5.591, 16.741], [6.999, 4.271, 16.953], [2.869, 10.189, 18.151], [7.523, 8.863, 18.109], [3.759, 7.56, 18.148], [1.953, 0.987, 18.152], [6.55, 11.49, 18.158], [1.03, 3.625, 18.165], [5.591, 2.306, 18.194], [0.101, 6.279, 18.158], [4.66, 4.937, 18.136], [0.526, 10.836, 19.441], [5.2, 9.496, 19.472], [1.463, 8.231, 19.432], [7.951, 1.673, 19.481], [4.241, 0.34, 19.479], [7.022, 4.254, 19.531], [3.301, 2.982, 19.455], [6.096, 6.893, 19.45], [2.387, 5.607, 19.472], [2.893, 10.184, 20.762], [7.487, 8.862, 20.775], [3.81, 7.577, 20.809], [1.931, 1.006, 20.798], [6.537, 11.506, 20.775], [1.001, 3.646, 20.817], [5.6, 2.29, 20.844], [0.052, 6.23, 20.775], [4.717, 4.934, 20.786], [0.56, 10.83, 22.114], [5.208, 9.541, 22.236], [1.468, 8.177, 22.122], [7.945, 1.692, 22.162], [4.205, 0.324, 22.284], [7.009, 4.269, 22.215], [3.305, 2.968, 22.145], [6.087, 6.9, 22.193], [2.428, 5.605, 22.167]]}, "structure_relaxed_in_r2scan": {"lattice_angstrom": [[8.349, 0.0, 0.0], [0.0, 11.807, 0.0], [2.733, -2.913, 38.869]], "species": ["V", "V", "V", "V", "V", "V", "V", "V", "V", "Pd", "Pd", "Pd", "Pd", "Pd", "Pd", "Pd", "Pd", "Pd", "P", "P", "P", "In", "Pd", "Pd", "In", "In", "Pd", "Pd", "Pd", "Pd", "Pd", "In", "Pd", "P", "Pd", "P", "P", "In", "P", "In", "In", "Pd", "In", "P", "In", "P", "P", "In", "P", "P", "In", "In", "In", "In", "In", "In", "P", "P", "P", "P", "In", "In", "In", "In", "P", "P", "P", "P", "In", "In", "In", "In", "P", "P", "P", "P", "In", "In", "In", "In", "P", "P", "P", "P", "In", "In", "In", "In", "P", "P", "P", "P", "In", "In", "In", "In", "P", "P", "P", "P", "In", "P", "P", "P", "In", "In", "In", "P", "In", "Pd", "Pd", "P", "P", "In", "P", "In", "P", "Pd", "Pd", "In", "In", "In", "Pd", "Pd", "In", "Pd", "Pd", "Pd", "Pd", "In", "Pd", "P", "P", "Pd", "P", "Pd", "P", "Pd", "Pd", "Pd", "Pd", "Pd", "Pd", "P", "V", "V", "V", "V", "V", "V", "V", "V", "V", "Pd", "Pd", "Pd", "Pd", "Pd", "Pd", "Pd", "Pd", "Pd", "Pd", "Pd", "Pd", "Pd", "Pd", "Pd", "Pd", "Pd", "Pd", "V", "V", "V", "V", "V", "V", "V", "V", "V", "Pd", "Pd", "Pd", "Pd", "Pd", "Pd", "Pd", "Pd", "Pd", "Pd", "Pd", "Pd", "Pd", "Pd", "Pd", "Pd", "Pd", "Pd"], "cartesian_positions_angstrom": [[3.944, 2.693, -15.56], [0.07, 1.078, -15.49], [7.432, 3.98, -15.475], [4.83, -0.062, -15.484], [5.713, 9.113, -15.465], [2.012, 7.822, -15.46], [2.87, 5.167, -15.365], [6.652, 6.577, -15.375], [1.09, 10.588, -15.286], [-0.172, 8.408, -14.047], [0.528, 5.669, -14.073], [6.978, 11.041, -14.044], [6.076, 1.914, -14.066], [5.275, 4.684, -13.992], [3.52, 9.946, -13.967], [4.245, 7.234, -13.926], [2.928, 0.927, -13.837], [0.888, 2.891, -13.765], [3.182, 3.502, -13.565], [0.639, 0.51, -13.271], [5.945, 8.765, -13.184], [2.005, 7.596, -12.546], [6.792, 6.6, -12.357], [1.154, 10.196, -12.521], [7.181, 3.859, -12.356], [4.836, 0.12, -12.148], [2.053, 4.817, -11.978], [4.407, 2.809, -11.694], [6.803, 10.196, -11.462], [7.406, 1.244, -11.648], [4.218, 8.909, -11.307], [4.43, 6.109, -11.271], [2.029, 0.497, -11.079], [0.208, 5.836, -10.889], [0.057, 8.153, -10.725], [0.242, 10.84, -9.97], [3.624, 10.986, -9.854], [2.14, 2.739, -9.629], [4.227, 4.348, -9.418], [6.315, 2.759, -9.535], [6.083, 8.753, -9.344], [5.922, 11.53, -9.257], [2.21, 8.839, -9.408], [8.412, 4.36, -9.254], [4.168, 5.842, -7.313], [6.324, 1.438, -7.329], [2.072, 1.515, -7.314], [0.06, 11.712, -7.437], [2.143, 7.395, -7.303], [6.24, 7.339, -7.268], [4.116, 0.039, -7.266], [8.39, 5.944, -7.264], [2.087, 2.952, -5.218], [2.087, 8.855, -5.218], [6.262, 2.952, -5.218], [6.262, 8.855, -5.218], [0.0, 10.331, -5.218], [0.0, 4.428, -5.218], [4.174, 10.331, -5.218], [4.174, 4.428, -5.218], [4.174, 5.904, -3.131], [4.174, 0.0, -3.131], [0.0, 5.904, -3.131], [0.0, 0.0, -3.131], [2.087, 1.476, -3.131], [2.087, 7.38, -3.131], [6.262, 1.476, -3.131], [6.262, 7.38, -3.131], [6.262, 8.855, -1.044], [6.262, 2.952, -1.044], [2.087, 8.855, -1.044], [2.087, 2.952, -1.044], [4.174, 4.428, -1.044], [4.174, 10.331, -1.044], [0.0, 4.428, -1.044], [0.0, 10.331, -1.044], [0.0, 0.0, 1.044], [0.0, 5.904, 1.044], [4.174, 0.0, 1.044], [4.174, 5.904, 1.044], [6.262, 7.38, 1.044], [6.262, 1.476, 1.044], [2.087, 7.38, 1.044], [2.087, 1.476, 1.044], [2.087, 2.952, 3.131], [2.087, 8.855, 3.131], [6.262, 2.952, 3.131], [6.262, 8.855, 3.131], [0.0, 10.331, 3.131], [0.0, 4.428, 3.131], [4.174, 10.331, 3.131], [4.174, 4.428, 3.131], [4.174, 5.904, 5.218], [4.174, 0.0, 5.218], [0.0, 5.904, 5.218], [0.0, 0.0, 5.218], [2.087, 1.476, 5.218], [2.087, 7.38, 5.218], [6.262, 1.476, 5.218], [6.262, 7.38, 5.218], [6.273, 9.032, 7.094], [8.278, 4.308, 7.129], [4.141, 4.417, 7.313], [4.148, 10.378, 7.343], [2.057, 8.882, 7.328], [6.188, 2.879, 7.322], [2.054, 2.908, 7.355], [0.14, 10.573, 7.493], [8.207, 5.935, 9.02], [0.323, 0.388, 9.276], [7.339, 9.674, 9.413], [1.987, 7.293, 9.414], [6.318, 1.388, 9.47], [4.131, 5.835, 9.493], [6.223, 7.558, 9.489], [4.826, 10.978, 9.796], [1.74, 2.355, 9.868], [5.897, 3.745, 10.115], [1.122, 4.533, 11.046], [1.109, 10.068, 11.063], [4.001, 2.241, 11.159], [7.901, 2.383, 11.448], [7.107, 11.56, 11.563], [1.052, 7.413, 11.63], [6.907, 5.696, 11.696], [6.339, 8.6, 11.732], [1.787, 0.786, 11.824], [3.589, 10.398, 12.021], [3.919, 4.954, 12.115], [3.864, 7.624, 12.272], [5.849, 3.29, 12.962], [1.932, 4.102, 13.223], [6.774, 10.322, 13.42], [5.232, 0.484, 13.653], [0.091, 7.57, 13.786], [2.071, 8.812, 13.931], [2.9, 11.856, 13.753], [0.588, 11.091, 13.968], [3.365, 2.468, 13.991], [6.066, 6.639, 14.042], [2.242, 6.147, 14.109], [7.848, 1.804, 14.138], [4.821, 9.375, 14.206], [7.092, 4.321, 14.59], [1.057, 3.657, 15.359], [7.417, 9.009, 15.417], [4.699, 4.777, 15.43], [5.667, 2.473, 15.548], [0.006, 6.096, 15.586], [6.69, 11.358, 15.577], [1.812, 1.072, 15.613], [3.898, 7.435, 15.6], [2.866, 10.458, 15.64], [5.156, 9.539, 16.836], [1.494, 8.202, 16.62], [6.094, 6.919, 16.774], [4.341, 0.402, 16.684], [0.563, 10.826, 16.772], [3.32, 2.945, 16.714], [7.95, 1.641, 16.812], [2.402, 5.574, 16.737], [7.03, 4.262, 16.952], [2.868, 10.192, 18.166], [7.53, 8.871, 18.118], [3.747, 7.554, 18.15], [1.964, 0.996, 18.158], [6.566, 11.499, 18.164], [1.049, 3.629, 18.169], [5.602, 2.305, 18.204], [0.116, 6.282, 18.145], [4.68, 4.923, 18.135], [0.539, 10.841, 19.474], [5.209, 9.464, 19.498], [1.461, 8.229, 19.439], [7.95, 1.692, 19.485], [4.247, 0.348, 19.501], [7.048, 4.23, 19.541], [3.306, 3.004, 19.481], [6.096, 6.934, 19.467], [2.406, 5.588, 19.496], [2.902, 10.179, 20.8], [7.493, 8.863, 20.804], [3.815, 7.585, 20.825], [1.943, 1.016, 20.819], [6.533, 11.493, 20.796], [1.017, 3.653, 20.838], [5.611, 2.29, 20.866], [0.038, 6.22, 20.785], [4.741, 4.946, 20.811], [0.56, 10.836, 22.136], [5.216, 9.541, 22.276], [1.457, 8.174, 22.13], [7.966, 1.689, 22.162], [4.185, 0.314, 22.295], [7.027, 4.263, 22.245], [3.331, 2.98, 22.179], [6.096, 6.911, 22.223], [2.437, 5.614, 22.167]]}}, {"contact_face": "(101)", "contact_strains_percent": [4.4, -4.0], "area_angstrom2": 49.3, "formula": "In28P28Pd33V12", "electron_barrier_eV": 0.32, "hole_barrier_eV": 1.01, "interface_energy_J_per_m2": -0.01, "rough_electron_barriers_at_the_semiconductors_upper_and_lower_faces_from_the_field_in_its_middle_eV": [0.25, 0.39], "k_mesh": [4, 4, 1], "largest_force_eV_per_angstrom": 0.085, "relaxation_settled": true, "thickest_mixed_layer_angstrom": 2.4, "contact_atoms": 45, "contact_atoms_over_3.6_angstrom_from_the_semiconductors": 20, "structure_from_the_learned_potential": {"lattice_angstrom": [[4.174, 5.904, 0.0], [-4.174, 5.904, 0.0], [1.381, -3.213, 41.536]], "species": ["Pd", "Pd", "Pd", "V", "V", "V", "Pd", "Pd", "Pd", "P", "Pd", "P", "Pd", "Pd", "Pd", "In", "Pd", "In", "In", "P", "In", "P", "P", "In", "P", "In", "P", "In", "In", "P", "In", "In", "P", "P", "In", "In", "P", "P", "In", "In", "P", "P", "In", "In", "P", "P", "In", "In", "P", "P", "In", "In", "P", "P", "P", "In", "P", "In", "In", "P", "In", "P", "In", "P", "P", "In", "Pd", "In", "In", "Pd", "Pd", "P", "P", "Pd", "Pd", "Pd", "Pd", "V", "V", "V", "Pd", "Pd", "Pd", "Pd", "Pd", "Pd", "V", "V", "V", "Pd", "Pd", "Pd", "Pd", "Pd", "Pd", "V", "V", "V", "Pd", "Pd", "Pd"], "cartesian_positions_angstrom": [[-3.537, 6.668, -17.831], [0.635, 8.727, -17.799], [0.603, 4.709, -17.654], [-0.994, 6.752, -17.276], [-1.076, 2.772, -17.054], [3.121, 4.687, -16.958], [-2.517, 4.791, -15.944], [1.516, 6.603, -15.873], [1.255, 2.703, -15.894], [-0.307, 0.832, -15.68], [-0.273, 8.645, -15.293], [-0.725, 6.4, -15.072], [0.043, 4.492, -14.147], [3.514, 5.051, -14.035], [-0.473, 1.817, -13.558], [1.583, 9.295, -13.544], [-2.199, 6.04, -13.335], [2.057, 3.06, -13.12], [0.162, 5.753, -11.717], [2.109, 7.494, -11.632], [4.124, 5.813, -11.465], [-1.974, 7.243, -11.229], [0.033, 4.443, -9.468], [-2.061, 2.964, -9.456], [-0.01, 10.31, -9.359], [2.073, 2.962, -9.261], [2.09, 7.402, -7.342], [0.023, 5.887, -7.34], [4.161, 5.91, -7.294], [-2.077, 7.333, -7.249], [-2.087, 8.855, -5.218], [-2.087, 2.952, -5.218], [0.0, 10.331, -5.218], [0.0, 4.428, -5.218], [-4.174, 5.904, -3.131], [0.0, 5.904, -3.131], [-2.087, 7.38, -3.131], [2.087, 7.38, -3.131], [-2.087, 8.855, -1.044], [-2.087, 2.952, -1.044], [0.0, 10.331, -1.044], [0.0, 4.428, -1.044], [-4.174, 5.904, 1.044], [0.0, 5.904, 1.044], [-2.087, 7.38, 1.044], [2.087, 7.38, 1.044], [-2.087, 8.855, 3.131], [-2.087, 2.952, 3.131], [0.0, 10.331, 3.131], [0.0, 4.428, 3.131], [-4.174, 5.904, 5.218], [0.0, 5.904, 5.218], [-2.087, 7.38, 5.218], [2.087, 7.38, 5.218], [-0.009, 10.314, 7.276], [2.083, 8.865, 7.278], [0.0, 4.424, 7.322], [-2.095, 8.833, 7.346], [4.173, 5.91, 9.323], [2.085, 7.366, 9.354], [-0.032, 5.932, 9.378], [-2.104, 7.407, 9.498], [-2.033, 3.094, 11.28], [-0.048, 10.236, 11.321], [0.098, 4.592, 11.582], [-2.082, 8.69, 11.791], [-0.273, 2.654, 13.179], [-3.642, 5.897, 13.182], [-0.502, 5.524, 13.963], [-2.08, 7.684, 14.435], [-2.392, 3.672, 14.758], [2.782, 7.432, 14.801], [-0.546, 9.408, 14.85], [1.992, 5.246, 14.973], [0.327, 7.366, 15.866], [-3.822, 5.674, 15.905], [0.152, 3.423, 15.92], [-1.436, 9.376, 16.987], [-1.399, 5.489, 16.935], [2.757, 7.407, 17.092], [1.121, 9.432, 17.615], [1.115, 5.42, 17.675], [-3.008, 7.468, 17.67], [3.616, 5.456, 18.556], [-0.582, 3.508, 18.562], [-0.539, 7.433, 18.548], [-2.215, 5.472, 19.417], [1.938, 3.499, 19.524], [1.92, 7.436, 19.546], [0.312, 5.476, 20.3], [0.315, 9.406, 20.295], [0.318, 1.523, 20.267], [2.817, 5.472, 21.154], [-1.358, 3.514, 21.153], [-1.375, 7.429, 21.177], [-3.014, 5.458, 22.023], [1.206, 3.5, 21.903], [1.172, 7.433, 21.995], [-0.518, 5.507, 22.929], [-0.511, 9.386, 22.933], [-0.463, 1.527, 22.864]]}, "structure_relaxed_in_r2scan": {"lattice_angstrom": [[4.174, 5.904, 0.0], [-4.174, 5.904, 0.0], [1.448, -3.183, 41.553]], "species": ["Pd", "Pd", "Pd", "V", "V", "V", "Pd", "Pd", "Pd", "P", "Pd", "P", "Pd", "Pd", "Pd", "In", "Pd", "In", "In", "P", "In", "P", "P", "In", "P", "In", "P", "In", "In", "P", "In", "In", "P", "P", "In", "In", "P", "P", "In", "In", "P", "P", "In", "In", "P", "P", "In", "In", "P", "P", "In", "In", "P", "P", "P", "In", "P", "In", "In", "P", "In", "P", "In", "P", "P", "In", "Pd", "In", "In", "Pd", "Pd", "P", "P", "Pd", "Pd", "Pd", "Pd", "V", "V", "V", "Pd", "Pd", "Pd", "Pd", "Pd", "Pd", "V", "V", "V", "Pd", "Pd", "Pd", "Pd", "Pd", "Pd", "V", "V", "V", "Pd", "Pd", "Pd"], "cartesian_positions_angstrom": [[-3.561, 6.638, -17.84], [0.637, 8.757, -17.794], [0.594, 4.604, -17.611], [-0.934, 6.727, -17.338], [-1.085, 2.779, -17.026], [3.1, 4.655, -16.937], [-2.521, 4.74, -15.977], [1.436, 6.593, -15.914], [1.252, 2.586, -15.831], [-0.402, 0.804, -15.733], [-0.278, 8.633, -15.254], [-0.831, 6.403, -15.132], [0.062, 4.538, -14.193], [3.596, 5.07, -14.016], [-0.426, 1.838, -13.583], [1.628, 9.307, -13.55], [-2.169, 6.065, -13.284], [2.064, 3.098, -13.131], [0.164, 5.748, -11.736], [2.113, 7.487, -11.662], [4.142, 5.825, -11.45], [-1.953, 7.274, -11.209], [0.026, 4.453, -9.461], [-2.052, 2.958, -9.47], [-0.004, 10.307, -9.342], [2.064, 2.975, -9.244], [2.09, 7.406, -7.344], [0.022, 5.889, -7.339], [4.163, 5.913, -7.292], [-2.078, 7.341, -7.245], [-2.087, 8.855, -5.218], [-2.087, 2.952, -5.218], [0.0, 10.331, -5.218], [0.0, 4.428, -5.218], [-4.174, 5.904, -3.131], [0.0, 5.904, -3.131], [-2.087, 7.38, -3.131], [2.087, 7.38, -3.131], [-2.087, 8.855, -1.044], [-2.087, 2.952, -1.044], [0.0, 10.331, -1.044], [0.0, 4.428, -1.044], [-4.174, 5.904, 1.044], [0.0, 5.904, 1.044], [-2.087, 7.38, 1.044], [2.087, 7.38, 1.044], [-2.087, 8.855, 3.131], [-2.087, 2.952, 3.131], [0.0, 10.331, 3.131], [0.0, 4.428, 3.131], [-4.174, 5.904, 5.218], [0.0, 5.904, 5.218], [-2.087, 7.38, 5.218], [2.087, 7.38, 5.218], [-0.008, 10.319, 7.271], [2.085, 8.863, 7.282], [0.004, 4.426, 7.319], [-2.09, 8.825, 7.352], [4.171, 5.926, 9.307], [2.069, 7.363, 9.35], [-0.049, 5.904, 9.402], [-2.108, 7.413, 9.499], [-2.045, 3.133, 11.259], [-0.076, 10.254, 11.306], [0.114, 4.604, 11.634], [-2.071, 8.656, 11.844], [-0.308, 2.622, 13.152], [-3.657, 5.844, 13.223], [-0.527, 5.509, 14.03], [-2.118, 7.658, 14.451], [-2.431, 3.67, 14.732], [2.783, 7.464, 14.841], [-0.61, 9.382, 14.851], [1.997, 5.268, 14.968], [0.326, 7.39, 15.879], [-3.833, 5.663, 15.914], [0.137, 3.421, 15.9], [-1.447, 9.398, 17.007], [-1.429, 5.476, 16.986], [2.755, 7.408, 17.125], [1.115, 9.418, 17.646], [1.099, 5.436, 17.672], [-3.009, 7.476, 17.654], [3.611, 5.443, 18.555], [-0.572, 3.496, 18.564], [-0.544, 7.455, 18.571], [-2.19, 5.47, 19.383], [1.934, 3.496, 19.522], [1.914, 7.45, 19.552], [0.324, 5.49, 20.289], [0.314, 9.408, 20.331], [0.333, 1.512, 20.248], [2.831, 5.476, 21.171], [-1.324, 3.518, 21.153], [-1.364, 7.416, 21.213], [-2.997, 5.43, 22.045], [1.247, 3.503, 21.847], [1.21, 7.451, 21.981], [-0.462, 5.501, 22.931], [-0.521, 9.377, 22.952], [-0.384, 1.543, 22.834]]}}, {"contact_face": "(013)", "contact_strains_percent": [2.6, 0.9], "area_angstrom2": 98.6, "formula": "In48P48Pd64V28", "electron_barrier_eV": 0.25, "hole_barrier_eV": 1.09, "interface_energy_J_per_m2": 0.47, "rough_electron_barriers_at_the_semiconductors_upper_and_lower_faces_from_the_field_in_its_middle_eV": [0.32, 0.18], "k_mesh": [4, 2, 1], "largest_force_eV_per_angstrom": 0.114, "relaxation_settled": true, "thickest_mixed_layer_angstrom": 2.4, "contact_atoms": 92, "contact_atoms_over_3.6_angstrom_from_the_semiconductors": 49, "structure_from_the_learned_potential": {"lattice_angstrom": [[4.174, 5.904, 0.0], [-12.523, 5.904, 0.0], [3.733, -1.994, 38.136]], "species": ["V", "V", "V", "Pd", "V", "Pd", "Pd", "Pd", "Pd", "V", "Pd", "Pd", "Pd", "Pd", "Pd", "V", "Pd", "Pd", "Pd", "V", "Pd", "V", "Pd", "In", "In", "Pd", "Pd", "Pd", "V", "P", "P", "P", "P", "In", "Pd", "Pd", "In", "Pd", "Pd", "P", "In", "In", "P", "In", "P", "P", "In", "In", "P", "P", "P", "P", "In", "In", "In", "In", "In", "In", "In", "P", "P", "P", "P", "In", "In", "In", "In", "P", "P", "P", "P", "In", "In", "In", "In", "P", "P", "P", "P", "In", "In", "In", "In", "P", "P", "P", "P", "In", "In", "In", "In", "P", "P", "P", "P", "In", "In", "In", "In", "P", "P", "P", "P", "In", "In", "P", "In", "P", "In", "P", "P", "P", "In", "In", "P", "In", "P", "In", "P", "Pd", "Pd", "Pd", "In", "In", "P", "P", "P", "P", "In", "Pd", "Pd", "In", "Pd", "Pd", "Pd", "Pd", "V", "Pd", "V", "Pd", "V", "V", "Pd", "Pd", "Pd", "Pd", "Pd", "Pd", "Pd", "Pd", "V", "V", "Pd", "Pd", "V", "V", "Pd", "V", "Pd", "Pd", "Pd", "Pd", "Pd", "V", "V", "V", "V", "V", "Pd", "Pd", "Pd", "Pd", "Pd", "Pd", "Pd", "Pd", "Pd", "Pd", "V", "V", "V", "V", "V", "Pd", "Pd", "Pd", "Pd", "Pd"], "cartesian_positions_angstrom": [[-4.777, 8.154, -15.928], [-7.433, 9.335, -15.897], [-2.271, 6.888, -15.814], [-1.814, 1.312, -15.83], [2.619, 4.506, -15.785], [-4.308, 2.575, -15.804], [-6.808, 3.825, -15.793], [-11.841, 6.095, -15.8], [-2.066, 4.18, -15.769], [0.127, 5.697, -15.736], [0.423, 3.007, -15.752], [-9.37, 4.914, -15.75], [-4.54, 5.492, -15.741], [-9.588, 7.719, -15.687], [-7.022, 6.744, -15.53], [-2.619, 2.524, -13.789], [-5.948, 8.969, -13.75], [-8.319, 10.352, -13.707], [-3.308, 8.022, -13.704], [-0.287, 1.504, -13.718], [1.747, 5.773, -13.582], [-10.42, 6.163, -13.588], [-0.753, 7.027, -13.584], [-5.244, 3.873, -13.452], [-7.957, 4.822, -13.427], [-2.988, 5.282, -13.418], [-0.539, 4.165, -13.393], [1.902, 2.989, -13.348], [-8.338, 7.727, -13.328], [-1.349, 2.388, -11.816], [-6.453, 7.667, -11.818], [-2.861, 6.852, -11.682], [-10.013, 7.355, -11.59], [-8.264, 11.77, -11.46], [-4.986, 5.87, -11.346], [-3.753, 2.81, -11.382], [-0.031, 5.958, -11.328], [-4.328, 8.726, -11.227], [-8.044, 6.102, -11.086], [-4.289, 4.458, -9.554], [-2.097, 8.723, -9.472], [-10.388, 8.846, -9.458], [-8.3, 4.476, -9.42], [-6.304, 8.922, -9.36], [-8.365, 10.422, -9.35], [0.104, 4.497, -9.282], [-2.053, 3.15, -9.276], [-4.211, 5.851, -7.355], [-10.41, 7.399, -7.336], [-6.266, 7.388, -7.326], [-2.115, 7.334, -7.326], [-2.062, 1.525, -7.322], [-8.334, 5.895, -7.298], [0.013, 0.054, -7.249], [0.022, 5.973, -7.226], [-6.262, 8.855, -5.218], [-6.262, 2.952, -5.218], [-10.436, 8.855, -5.218], [-2.087, 2.952, -5.218], [-8.349, 4.428, -5.218], [-4.174, 4.428, -5.218], [-8.349, 10.331, -5.218], [0.0, 4.428, -5.218], [-8.349, 5.904, -3.131], [-4.174, 5.904, -3.131], [-12.524, 5.904, -3.131], [0.0, 5.904, -3.131], [-6.262, 7.38, -3.131], [-2.087, 7.38, -3.131], [-10.436, 7.38, -3.131], [-2.087, 1.476, -3.131], [-6.262, 8.855, -1.044], [-6.262, 2.952, -1.044], [-10.436, 8.855, -1.044], [-2.087, 2.952, -1.044], [-8.349, 4.428, -1.044], [-4.174, 4.428, -1.044], [-8.349, 10.331, -1.044], [0.0, 4.428, -1.044], [-8.349, 5.904, 1.044], [-4.174, 5.904, 1.044], [-12.524, 5.904, 1.044], [0.0, 5.904, 1.044], [-6.262, 7.38, 1.044], [-2.087, 7.38, 1.044], [-10.436, 7.38, 1.044], [-2.087, 1.476, 1.044], [-6.262, 8.855, 3.131], [-6.262, 2.952, 3.131], [-10.436, 8.855, 3.131], [-2.087, 2.952, 3.131], [-8.349, 4.428, 3.131], [-4.174, 4.428, 3.131], [-8.349, 10.331, 3.131], [0.0, 4.428, 3.131], [-8.349, 5.904, 5.218], [-4.174, 5.904, 5.218], [-12.524, 5.904, 5.218], [0.0, 5.904, 5.218], [-6.262, 7.38, 5.218], [-2.087, 7.38, 5.218], [-10.436, 7.38, 5.218], [-2.087, 1.476, 5.218], [2.084, 2.985, 7.269], [-6.291, 8.844, 7.289], [-8.366, 4.382, 7.298], [-2.088, 8.838, 7.305], [-4.186, 4.429, 7.31], [-2.085, 2.966, 7.319], [-8.359, 10.342, 7.329], [0.011, 4.454, 7.332], [-10.388, 7.253, 9.235], [-0.124, 0.116, 9.322], [0.004, 6.084, 9.32], [-6.308, 7.278, 9.32], [-4.099, 5.91, 9.408], [-2.106, 7.492, 9.439], [-8.338, 5.71, 9.472], [-2.099, 1.718, 9.571], [-2.136, 3.491, 11.153], [-6.14, 3.135, 11.162], [2.08, 5.268, 11.354], [-6.314, 8.614, 11.414], [-10.49, 8.418, 11.424], [-4.29, 4.533, 11.652], [-8.156, 4.229, 11.681], [-0.286, 4.941, 11.706], [-8.036, 10.907, 11.771], [-1.443, 1.912, 13.224], [-11.518, 6.729, 13.329], [-9.012, 5.624, 13.358], [-2.07, 7.516, 13.395], [0.429, 6.475, 13.398], [0.77, 3.66, 13.487], [-6.457, 4.446, 13.482], [-4.272, 6.075, 13.485], [-4.007, 3.327, 13.607], [-1.821, 4.665, 13.605], [-4.636, 8.902, 13.638], [-6.742, 7.215, 13.676], [-7.081, 9.996, 13.73], [3.132, 4.99, 13.741], [-9.248, 8.311, 13.785], [-2.975, 2.071, 15.667], [-0.521, 0.805, 15.694], [-10.505, 5.625, 15.713], [-8.027, 4.375, 15.733], [-5.51, 3.202, 15.74], [-3.638, 7.472, 15.769], [1.4, 5.08, 15.779], [-5.785, 5.872, 15.783], [-3.388, 4.773, 15.779], [-1.088, 6.263, 15.775], [-6.099, 8.654, 15.85], [1.602, 2.38, 15.802], [-8.235, 6.998, 15.832], [-8.591, 9.797, 15.893], [-0.782, 3.532, 15.834], [0.772, 3.625, 17.937], [-1.736, 4.815, 17.916], [-4.23, 6.017, 17.943], [-6.752, 7.175, 17.953], [-9.269, 8.302, 17.946], [0.472, 6.399, 17.93], [-1.99, 7.549, 17.93], [-4.47, 8.716, 17.955], [-7.046, 9.925, 18.004], [2.932, 5.206, 17.977], [-1.484, 2.026, 17.988], [-3.977, 3.214, 18.011], [-6.47, 4.403, 18.031], [-8.999, 5.542, 18.009], [-11.527, 6.737, 18.006], [2.03, 6.443, 20.114], [-0.461, 7.62, 20.12], [-2.965, 8.764, 20.099], [-5.476, 9.912, 20.087], [-8.002, 11.136, 20.11], [-2.409, 3.275, 20.204], [-4.9, 4.434, 20.256], [-7.466, 5.623, 20.181], [-9.946, 6.793, 20.17], [0.053, 2.114, 20.194], [-0.19, 4.839, 20.169], [-2.711, 5.974, 20.213], [-5.245, 7.14, 20.211], [-7.738, 8.358, 20.215], [2.302, 3.634, 20.198]]}, "structure_relaxed_in_r2scan": {"lattice_angstrom": [[4.174, 5.904, 0.0], [-12.523, 5.904, 0.0], [3.791, -1.981, 38.146]], "species": ["V", "V", "V", "Pd", "V", "Pd", "Pd", "Pd", "Pd", "V", "Pd", "Pd", "Pd", "Pd", "Pd", "V", "Pd", "Pd", "Pd", "V", "Pd", "V", "Pd", "In", "In", "Pd", "Pd", "Pd", "V", "P", "P", "P", "P", "In", "Pd", "Pd", "In", "Pd", "Pd", "P", "In", "In", "P", "In", "P", "P", "In", "In", "P", "P", "P", "P", "In", "In", "In", "In", "In", "In", "In", "P", "P", "P", "P", "In", "In", "In", "In", "P", "P", "P", "P", "In", "In", "In", "In", "P", "P", "P", "P", "In", "In", "In", "In", "P", "P", "P", "P", "In", "In", "In", "In", "P", "P", "P", "P", "In", "In", "In", "In", "P", "P", "P", "P", "In", "In", "P", "In", "P", "In", "P", "P", "P", "In", "In", "P", "In", "P", "In", "P", "Pd", "Pd", "Pd", "In", "In", "P", "P", "P", "P", "In", "Pd", "Pd", "In", "Pd", "Pd", "Pd", "Pd", "V", "Pd", "V", "Pd", "V", "V", "Pd", "Pd", "Pd", "Pd", "Pd", "Pd", "Pd", "Pd", "V", "V", "Pd", "Pd", "V", "V", "Pd", "V", "Pd", "Pd", "Pd", "Pd", "Pd", "V", "V", "V", "V", "V", "Pd", "Pd", "Pd", "Pd", "Pd", "Pd", "Pd", "Pd", "Pd", "Pd", "V", "V", "V", "V", "V", "Pd", "Pd", "Pd", "Pd", "Pd"], "cartesian_positions_angstrom": [[-4.816, 8.164, -15.912], [-7.467, 9.339, -15.919], [-2.339, 6.936, -15.814], [-1.847, 1.35, -15.817], [2.566, 4.545, -15.803], [-4.323, 2.588, -15.799], [-6.857, 3.854, -15.782], [-11.89, 6.121, -15.821], [-2.103, 4.199, -15.754], [0.09, 5.739, -15.756], [0.391, 3.006, -15.741], [-9.419, 4.983, -15.771], [-4.586, 5.49, -15.752], [-9.622, 7.741, -15.68], [-7.063, 6.754, -15.555], [-2.648, 2.568, -13.752], [-5.946, 9.061, -13.767], [-8.332, 10.395, -13.735], [-3.327, 8.06, -13.662], [-0.285, 1.514, -13.725], [1.713, 5.803, -13.606], [-10.478, 6.231, -13.632], [-0.775, 7.047, -13.579], [-5.253, 3.903, -13.488], [-7.996, 4.886, -13.435], [-2.985, 5.317, -13.448], [-0.568, 4.134, -13.381], [1.903, 3.031, -13.362], [-8.332, 7.825, -13.332], [-1.36, 2.362, -11.808], [-6.315, 7.566, -12.048], [-2.734, 6.873, -11.691], [-9.977, 7.382, -11.618], [-8.222, 11.727, -11.468], [-4.93, 5.843, -11.377], [-3.836, 2.811, -11.333], [-0.023, 5.915, -11.351], [-4.359, 8.626, -11.121], [-7.949, 6.242, -11.084], [-4.264, 4.465, -9.542], [-2.102, 8.773, -9.466], [-10.403, 8.81, -9.48], [-8.292, 4.542, -9.498], [-6.286, 8.922, -9.335], [-8.37, 10.385, -9.353], [0.108, 4.493, -9.278], [-2.044, 3.147, -9.284], [-4.199, 5.845, -7.353], [-10.403, 7.391, -7.334], [-6.27, 7.366, -7.312], [-2.117, 7.35, -7.328], [-2.055, 1.519, -7.319], [-8.346, 5.859, -7.32], [0.024, 0.043, -7.262], [0.02, 5.977, -7.232], [-6.262, 8.855, -5.218], [-6.262, 2.952, -5.218], [-10.436, 8.855, -5.218], [-2.087, 2.952, -5.218], [-8.349, 4.428, -5.218], [-4.174, 4.428, -5.218], [-8.349, 10.331, -5.218], [0.0, 4.428, -5.218], [-8.349, 5.904, -3.131], [-4.174, 5.904, -3.131], [-12.524, 5.904, -3.131], [0.0, 5.904, -3.131], [-6.262, 7.38, -3.131], [-2.087, 7.38, -3.131], [-10.436, 7.38, -3.131], [-2.087, 1.476, -3.131], [-6.262, 8.855, -1.044], [-6.262, 2.952, -1.044], [-10.436, 8.855, -1.044], [-2.087, 2.952, -1.044], [-8.349, 4.428, -1.044], [-4.174, 4.428, -1.044], [-8.349, 10.331, -1.044], [0.0, 4.428, -1.044], [-8.349, 5.904, 1.044], [-4.174, 5.904, 1.044], [-12.524, 5.904, 1.044], [0.0, 5.904, 1.044], [-6.262, 7.38, 1.044], [-2.087, 7.38, 1.044], [-10.436, 7.38, 1.044], [-2.087, 1.476, 1.044], [-6.262, 8.855, 3.131], [-6.262, 2.952, 3.131], [-10.436, 8.855, 3.131], [-2.087, 2.952, 3.131], [-8.349, 4.428, 3.131], [-4.174, 4.428, 3.131], [-8.349, 10.331, 3.131], [0.0, 4.428, 3.131], [-8.349, 5.904, 5.218], [-4.174, 5.904, 5.218], [-12.524, 5.904, 5.218], [0.0, 5.904, 5.218], [-6.262, 7.38, 5.218], [-2.087, 7.38, 5.218], [-10.436, 7.38, 5.218], [-2.087, 1.476, 5.218], [2.09, 2.977, 7.279], [-6.283, 8.85, 7.29], [-8.356, 4.383, 7.299], [-2.087, 8.819, 7.319], [-4.182, 4.418, 7.307], [-2.083, 2.95, 7.319], [-8.356, 10.344, 7.325], [0.012, 4.448, 7.331], [-10.366, 7.271, 9.267], [-0.088, 0.125, 9.326], [0.002, 6.069, 9.333], [-6.3, 7.262, 9.297], [-4.105, 5.879, 9.422], [-2.107, 7.463, 9.446], [-8.329, 5.68, 9.501], [-2.085, 1.717, 9.572], [-2.138, 3.524, 11.13], [-6.075, 3.146, 11.142], [2.041, 5.323, 11.314], [-6.295, 8.525, 11.431], [-10.485, 8.454, 11.453], [-4.278, 4.574, 11.711], [-8.113, 4.229, 11.721], [-0.274, 4.925, 11.749], [-8.036, 10.915, 11.77], [-1.46, 1.914, 13.198], [-11.53, 6.724, 13.348], [-9.024, 5.639, 13.355], [-2.097, 7.509, 13.409], [0.406, 6.492, 13.425], [0.763, 3.654, 13.529], [-6.462, 4.448, 13.472], [-4.289, 6.072, 13.529], [-4.016, 3.304, 13.643], [-1.818, 4.635, 13.64], [-4.685, 8.926, 13.658], [-6.745, 7.252, 13.731], [-7.096, 9.985, 13.722], [3.109, 5.008, 13.72], [-9.263, 8.334, 13.819], [-2.983, 2.063, 15.69], [-0.547, 0.833, 15.679], [-10.532, 5.607, 15.7], [-8.024, 4.418, 15.712], [-5.517, 3.221, 15.731], [-3.644, 7.506, 15.766], [1.396, 5.092, 15.782], [-5.781, 5.887, 15.832], [-3.383, 4.832, 15.8], [-1.09, 6.276, 15.786], [-6.113, 8.69, 15.875], [1.631, 2.371, 15.822], [-8.31, 7.062, 15.861], [-8.604, 9.833, 15.906], [-0.79, 3.545, 15.856], [0.77, 3.634, 17.949], [-1.725, 4.833, 17.921], [-4.23, 6.05, 17.956], [-6.758, 7.185, 17.967], [-9.275, 8.331, 17.971], [0.488, 6.427, 17.95], [-1.978, 7.569, 17.928], [-4.473, 8.746, 17.96], [-7.062, 9.942, 18.014], [2.896, 5.247, 17.994], [-1.487, 2.056, 17.994], [-3.981, 3.258, 17.991], [-6.476, 4.43, 18.011], [-9.015, 5.568, 17.983], [-11.537, 6.751, 17.981], [2.051, 6.475, 20.146], [-0.454, 7.646, 20.133], [-2.962, 8.78, 20.102], [-5.474, 9.936, 20.091], [-7.982, 11.151, 20.123], [-2.397, 3.301, 20.207], [-4.897, 4.475, 20.245], [-7.473, 5.658, 20.172], [-9.94, 6.821, 20.166], [0.103, 2.129, 20.204], [-0.188, 4.874, 20.176], [-2.704, 5.993, 20.211], [-5.244, 7.167, 20.22], [-7.737, 8.384, 20.23], [2.298, 3.678, 20.216]]}}], "notes_on_the_results": {"notes": ["in all of its cells the two crystals have mixed, so the interface isn't abrupt: the barrier there is that of the mixed layer found, and not of the contact's own crystal and face, and the interface energy includes the heat of that reaction, as far as this thin cell and short search let it go", "the search could add or remove atoms at the chemical potentials given, as if from a reservoir, and the interface energy includes what that gained; had the two crystals been their only source, with pure elements left over, the same cells would give 0.38 J/m², or less if those elements reacted in turn"]}, "run_times": ["structure search with the learned potential PET-MAD, 8 runs (101 to 213 atoms): 721 to 1,660 s each on 16 vCPUs (AMD EPYC, Intel Xeon).", "r²SCAN relaxation in our DFT code (202 atoms): 299 s on 60 vCPUs (Intel Xeon).", "r²SCAN single point in our DFT code (202 atoms): 941 s on 60 vCPUs (Intel Xeon).", "r²SCAN relaxation in our DFT code, 3 runs (101 to 198 atoms): 123 to 547 s each on 16 vCPUs (AMD EPYC).", "r²SCAN single point in our DFT code, 2 runs (188 to 198 atoms): 154 to 199 s each on 60 vCPUs (Intel Xeon).", "r²SCAN single point in our DFT code (101 atoms): 114 s on 16 vCPUs (AMD EPYC)."]}